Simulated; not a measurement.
{"formula": "Ba2LaFeO5", "space_group": "P2_1/c", "property": "electric field gradients and quadrupole couplings", "method": {"name": "r²SCAN+U (U = 2.5 eV on Fe)", "program": "dft", "known_error": "In our tests on 74 crystals, none a known magnet or with a U, 83 quadrupole couplings lay typically 10% from the measured ones, but small ones can be far off, and in four salts with nearly degenerate d orbitals Fe's Mössbauer splittings were mostly 1.6 to 3 times too large."}, "notes": ["The gradients are for atoms at rest. Vzz is the tensor's principal value of largest size. A coupling is the size of eQVzz/h, for the isotope's tabulated quadrupole moment Q (Stone, IAEA, INDC(NDS)-0833, 2021). A site's number counts its element's sites in the structure's order.", "The gradients are those of the magnetic state, whose order, uneven filling of the orbitals or slight distortion can give a site a gradient or an asymmetry that the structure's symmetry forbids. Where it makes a site's atoms differ, the largest is given. An NQR line leaves out the hyperfine field of that order, which would split it.", "The remaining notes are on the crystal's structure and ground state.", "In our tests on oxides, the gap in r²SCAN with a U missed measured ones by 0.5 eV on average, and was about as often too wide as too narrow.", "r²SCAN+U can choose the wrong magnetic order, or give one to a crystal that really has none."], "caution": "Some of these results are doubtful; see the notes after them.", "values": {"sites": {"Ba1": {"Vzz_1e21_V_per_m2": 13.4, "asymmetry": 0.28, "isotope": "137Ba", "quadrupole_coupling_size_MHz": 76.2, "highest_NQR_line_MHz": 38.6}, "Ba2": {"Vzz_1e21_V_per_m2": -9.82, "asymmetry": 0.94, "isotope": "137Ba", "quadrupole_coupling_size_MHz": 56.0, "highest_NQR_line_MHz": 31.9}, "La": {"Vzz_1e21_V_per_m2": 13.2, "asymmetry": 0.63, "Vzz_axis": "at 88° to its shortest bond (to O)", "isotope": "139La", "quadrupole_coupling_size_MHz": 65.8, "highest_NQR_line_MHz": 13.5}, "Fe": {"Vzz_1e21_V_per_m2": -2.06, "asymmetry": 0.88}, "O1": {"Vzz_1e21_V_per_m2": -2.3, "asymmetry": 0.2, "isotope": "17O", "quadrupole_coupling_size_MHz": 1.42, "highest_NQR_line_MHz": 0.424}, "O2": {"Vzz_1e21_V_per_m2": 2.07, "asymmetry": 0.53, "isotope": "17O", "quadrupole_coupling_size_MHz": 1.28, "highest_NQR_line_MHz": 0.366}, "O3": {"Vzz_1e21_V_per_m2": 2.4, "asymmetry": 0.16, "isotope": "17O", "quadrupole_coupling_size_MHz": 1.49, "highest_NQR_line_MHz": 0.444}, "O4": {"Vzz_1e21_V_per_m2": 2.7, "asymmetry": 0.31, "isotope": "17O", "quadrupole_coupling_size_MHz": 1.67, "highest_NQR_line_MHz": 0.492}, "O5": {"Vzz_1e21_V_per_m2": 1.59, "asymmetry": 0.61, "isotope": "17O", "quadrupole_coupling_size_MHz": 0.987, "highest_NQR_line_MHz": 0.278}}}, "structure": {"cell": {"a": 7.789, "b": 6.21, "c": 14.976, "beta": 119.14}, "sites": [["Ba", "4e", 0.0997, 0.244, 0.1221], ["Ba", "4e", 0.351, 0.7446, 0.3141], ["La", "4e", 0.1792, 0.2387, 0.8846], ["Fe", "4e", 0.3358, 0.7248, 0.0781], ["O", "4e", 0.0264, 0.5222, 0.7683], ["O", "4e", 0.1281, 0.7134, 0.6067], ["O", "4e", 0.2772, 0.6129, 0.4614], ["O", "4e", 0.3146, 0.0725, 0.5456], ["O", "4e", 0.4122, 0.2188, 0.8105]], "relaxed_in": "r²SCAN+U (U = 2.5 eV on Fe)", "starting_structure": "a guess, made by putting other elements into another crystal's structure, and relaxing or resizing it with learned potentials"}, "ground_state": {"method": "r²SCAN+U", "program": "dft", "energy_above_hull_meV_per_atom": 4, "magnetic_order": "antiferromagnetic"}, "notes_on_the_results": {"notes": ["Where the asymmetry is near 1, Vzz's sign and axis say little."]}, "run_times": {"this_property": ["r²SCAN+U single point with electric field gradients (36 atoms, 60 k-points, spin-polarised): 96 s on 16 vCPUs (AMD EPYC)."]}}